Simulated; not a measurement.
{"title": "Co-reactant's ligand exchange, on TiN(111), with a full layer of NH in the places of the next N: first TiCl₄ binds at N–H and loses Cl as HCl; and in this step N₂H₄ replaces the grafted group's Cl with NHNH₂, releasing HCl", "sort": "co-reactant's ligand exchange", "process": "Steps of this sort occur in a co-reactant's half-cycle of atomic layer deposition. These molecules and this surface are one of many combinations that were calculated for comparison, and need not be a working process.", "equation": "N–TiCl₃* + N₂H₄ → N–TiCl₂(NHNH₂)* + HCl", "notation": "A star marks what is bound to the surface. The atoms before a grafted atom count the surface's hydrogens that its ligands have taken, and it may be bonded to more.", "surface": "TiN(111), with a full layer of NH in the places of the next N, carrying the product of N–H* + TiCl₄ → N–TiCl₃* + HCl. Its Ti atom is bonded to one N and two NH of the face's own", "molecules": ["TiCl₄, titanium tetrachloride", "N₂H₄, hydrazine", "HCl, hydrogen chloride"], "series": [{"series": "on several surfaces: first TiCl₄ binds at X–H and loses Cl as HCl; and in this step N₂H₄ replaces the grafted group's Cl with NHNH₂, releasing HCl", "what_changes": "the surface", "here": "TiN(111), with a full layer of NH in the places of the next N"}, {"series": "on TiN(111), with a full layer of NH in the places of the next N: first TiL₄ binds at N–H and loses L as HL; and in this step N₂H₄ replaces the grafted group's L with NHNH₂, releasing HL", "what_changes": "the ligand L", "here": "Cl"}, {"series": "on TiN(111), with a full layer of NH in the places of the next N: first TiCl₄ binds at N–H and loses Cl as HCl; and in this step HY replaces the grafted group's Cl with Y, releasing HCl", "what_changes": "the molecule HY", "here": "N₂H₄"}], "method": {"slab": "The slab was cut from the bulk crystal, with 7 atomic layers, of which 4 are Ti. The lowest 3 are held at the bulk's places. A held layer of O covers its back. The cell has r²SCAN+rVV10's own lattice constants. The full, ordered layer is an idealised ending. For this record DFT relaxed all but the 48 held atoms of the slab's 123 (Ti₄₉N₄₈H₁₁O₁₂Cl₃), in a periodic cell of 10.35 by 10.35 Å at 120° (0.93 nm²) that is 27.5 Å high.", "dft": "Plane-wave PAW DFT in our DFT code, with a cutoff of 540 eV (around which the plane waves fade out), a 3×3 mesh of k-points shifted from Γ by 0.5 and 0.5 of a step, Gaussian smearing of 0.2 eV and a dipole correction. Each gas is one molecule in a box, at the same cutoff. Structures were converged on r²SCAN+rVV10's own forces, to 0.03 eV/Å unless a doubt says otherwise, by our optimiser, in which a learned potential only chooses the next point. Each energy is then a single point with a search for lower electronic states, magnetic ones included. The values in rev-vdW-DF2 and RPBE are such single points on r²SCAN+rVV10's structures, and not those methods' own minima or saddles. RPBE has no dispersion term, so can put a state that dispersion binds, as it does a large adsorbed molecule, far too high.", "search": "Paths were searched with the potential PET-MAD (PET-MAD-S 1.6, learned from r²SCAN without spin), with D3(BJ) added. From 12 choices of reacting atoms it relaxed 217 poses with the bonds half made, tried to climb from 32 of them to saddles, and drove the bonds from 20 other starts, and found 11 paths, repeats included. The choices were of these sorts: at the grafted Ti, with the molecule's hydrogen going straight to the Cl; at the grafted Ti, with the molecule's proton passed on by an NH bonded to three Ti; at the grafted Ti, with the molecule's proton passed on by an NH bonded to four Ti. A second learned potential made 171 further searches for saddles and relaxed 200 poses of the adsorbed gas. 8 of the lowest paths were then tried in DFT. The record gives one that runs downhill from the gas if there is one, and otherwise the lowest, preferring those without side reactions. Each saddle has a negative curvature in DFT, and was followed down on both sides. A lower path, or another reaction altogether, may exist. Any barrier between the gas and the path's start wasn't searched for in DFT.", "zero_point_terms": "They are harmonic, from the vibrations of 20 atoms at and around the reacting bonds, with all the others held. Each is for r²SCAN+rVV10's own states, and needn't suit a method whose value is between others.", "warnings": "The optimiser's points go through the program's interface for dynamics, which can warn of a trajectory's energy whenever the search jumps to an unrelated structure. A real change of electronic state at a given structure shows against its single point, and is then listed as a doubt."}, "known_errors": ["This sort of step missed our check against measurements. Against 4 measured apparent activation energies, of silanes with silica's OH and of water with Al–CH₃, with zero-point terms added, r²SCAN+rVV10 was off by 0.27 eV on average (31% of their mean size), and too low in 2. On the same structures the error was 0.26 eV (30%) in HSE06-D3(BJ), 0.28 eV (33%) in rev-vdW-DF2, 0.48 eV (56%) in RPBE. Of 5 differences over 0.3 eV between those cases, r²SCAN+rVV10 had the right sign in 3, and was off by 0.45 eV (55%) on average. One reference was measured in supercritical CO₂, and one is our slope through two measured rates. No barrier of a metal precursor, or on a nitride, was checked. As a rough test of energies, one molecule's ligand exchanges in r²SCAN+rVV10 released this share of a whole cycle's measured heat, which includes the film's condensation: 72% for Al₂O₃.", "In 97 random steps of this kind, searched with one potential, a second search with twice the tries found a path more than 0.1 eV lower, or one with no barrier, in 16, where barriers averaged 0.9 eV. Three slower ones hadn't ended, and neither search can find a mechanism that wasn't among its routes.", "On our structures, mostly of non-metals, VASP's single points repeated 133 of r²SCAN+rVV10's barriers to 0.008 eV on average (1% of their mean size), and 159 reaction energies to 0.012 eV (1%). A finer k-mesh moved such values by under 0.01 eV on average (under 1%), and by 0.17 eV at most.", "Energies are electronic ones, extrapolated to no smearing, with no zero-point, thermal or entropy terms and no spin–orbit coupling. They hold for this slab and coverage, and the slab's size wasn't varied for this case."], "reacting_bonds": {"site_and_mechanism": "at the grafted Ti, with the molecule's proton passed on by an NH bonded to three Ti", "bonds_to_form": ["Ti120–N124", "H126–N99", "H100–Cl122"], "bonds_to_break": ["N124–H126", "N99–H100"], "bonds_free_to_break_or_stay": ["Ti120–Cl122"]}, "outcome": "Two saddles were found on the path. The path's largest rise is from the adsorbed complex to the products apart.", "values": [{"quantity": "barrier"}, {"quantity": "saddle's energy from the gas"}, {"quantity": "reverse barrier"}, {"quantity": "largest rise"}, {"quantity": "adsorption energy", "definition": "The energy of the adsorbed complex less that of the reactants apart. It's negative where the gas binds, before it reacts. Only places near the reacting sites were searched.", "eV": {"r²SCAN+rVV10": -1.01, "rev-vdW-DF2": -0.96, "RPBE": -0.37}, "agreement": "The slab's 2 methods with dispersion agree on the sign, and span 0.05 eV, or 5% of r²SCAN+rVV10's value. RPBE, without dispersion, has the same sign as r²SCAN+rVV10.", "zero_point_term_to_add_eV": {"r²SCAN+rVV10": 0.07}}, {"quantity": "reaction energy", "definition": "The energy of the products apart less that of the reactants apart. It's negative where the step releases energy. The surface after was relaxed from this path's end, and may not be in its lowest form.", "eV": {"r²SCAN+rVV10": 0.99, "rev-vdW-DF2": 0.91, "RPBE": 0.81}, "agreement": "The slab's 2 methods with dispersion agree on the sign, and span 0.08 eV, or 8% of r²SCAN+rVV10's value. RPBE, without dispersion, has the same sign as r²SCAN+rVV10.", "zero_point_term_to_add_eV": {"r²SCAN+rVV10": -0.13}}, {"quantity": "reaction energy to the lowest product found", "definition": "The same equation's energy, to the lowest product of a separate search over sites and conformers, which a learned potential proposed and DFT relaxed. No path to that product was calculated. This case's series take this value. Its route or site, before it relaxed: at the grafted Ti, with the molecule's hydrogen going straight to the Cl. In it Ti120 is bonded to N101, N124, N125, N102, N95, Cl123 and Cl121; N124 is bonded to H127, N125 and Ti120.", "eV": {"r²SCAN+rVV10": 0.53, "rev-vdW-DF2": 0.51, "RPBE": 0.75}, "agreement": "The slab's 2 methods with dispersion agree on the sign, and span 0.02 eV, or 4% of r²SCAN+rVV10's value. RPBE, without dispersion, has the same sign as r²SCAN+rVV10."}, {"quantity": "reaction energy before anything leaves", "definition": "The energy of the path's end less that of the reactants apart.", "eV": {"r²SCAN+rVV10": 0.59, "rev-vdW-DF2": 0.56, "RPBE": 0.97}, "agreement": "The slab's 2 methods with dispersion agree on the sign, and span 0.03 eV, or 5% of r²SCAN+rVV10's value. RPBE, without dispersion, has the same sign as r²SCAN+rVV10.", "zero_point_term_to_add_eV": {"r²SCAN+rVV10": -0.07}}, {"quantity": "desorption energy of what leaves", "definition": "The energy of the products apart less that of the path's end. It includes the surface's relaxation afterwards, and no barrier to it was searched for.", "eV": {"r²SCAN+rVV10": 0.4, "rev-vdW-DF2": 0.34, "RPBE": -0.16}, "agreement": "The slab's 2 methods with dispersion agree on the sign, and span 0.06 eV, or 15% of r²SCAN+rVV10's value. RPBE, without dispersion, has the opposite sign to r²SCAN+rVV10.", "zero_point_term_to_add_eV": {"r²SCAN+rVV10": -0.06}}], "notes": ["Where two minima follow each other on the path, the saddle between them wasn't located. They can differ in conformation or in bonding."], "states": {"about": "All of these are r²SCAN+rVV10's, unless a key names another method. An atom's number is its place in the cell, and a bonded neighbour is any atom within about 1.3 times the sum of the covalent radii, which at a saddle can be a mere contact. Energies count from the surface before the step, with any arriving gas far away. An imaginary wavenumber is from DFT's curvature along a direction that the optimiser's model gave, so its size is a lower limit. Stiff vibrations are the harmonic ones above 1300 cm⁻¹, of the atoms around the reacting bonds alone. Where a molecule has no bound empty level, its LUMO is a state of its box. A d band's centre is taken from 10 eV below the Fermi level to 5 eV above. The dipole is the whole cell's, and is positive where its positive end is on top.", "in_order": [{"state": "the surface before the step", "is": "a minimum", "lengths_Å": {"H100–Cl122": 3.57, "N99–H100": 1.02, "Ti120–Cl122": 2.31}, "stiff_vibrations_per_cm": [3398, 3401, 3490], "bonded_neighbours_Å": {"H100": "N99 1.02", "Ti120": "N101 1.95, N95 2.21, N102 2.21, Cl123 2.31, Cl122 2.31, Cl121 2.43", "Cl122": "Ti120 2.31"}, "bader_charges_e": {"N99": -1.46, "H100": 0.4, "Ti120": 2.08, "Cl122": -0.61}, "work_function_eV": 5.4, "d_band_centres_from_the_fermi_level_eV": {"Ti120": 0.44}, "dipole_e_Å": 0.26}, {"state": "the arriving gas", "is": "a molecule of N₂H₄", "lengths_Å": {"N124–H126": 1.02}, "stiff_vibrations_per_cm": [1304, 1337, 1673, 1687, 3441, 3454, 3547, 3553], "bonded_neighbours_Å": {"N124": "H127 1.01, H126 1.02, N125 1.43", "H126": "N124 1.02"}, "bader_charges_e": {"N124": -0.69, "H126": 0.33}, "homo_lumo_gap_eV": {"r²SCAN+rVV10": 5.77}}, {"state": "the adsorbed complex", "is": "a minimum off the path, the lowest that was found with the gas whole, which may lie at another site", "energy_eV": -1.01, "lengths_Å": {"N124–H126": 1.02, "N125–H94": 1.89, "N124–H100": 1.93}, "bonded_neighbours_Å": {"H94": "N93 1.05", "H100": "N99 1.04", "N124": "H126 1.02, H127 1.02, N125 1.44", "N125": "H129 1.02, H128 1.02, N124 1.44", "H126": "N124 1.02"}, "bader_charges_e": {"H94": 0.47, "H100": 0.47, "N124": -0.71, "N125": -0.72, "H126": 0.4, "sum over the atoms from the gas": 0.08}, "work_function_eV": 4.78, "dipole_e_Å": 0.58}, {"state": "the path's start", "is": "a minimum", "energy_eV": -0.66, "lengths_Å": {"Ti120–N124": 2.33, "H126–N99": 2.52, "H100–Cl122": 3.53, "N124–H126": 1.02, "N99–H100": 1.03, "Ti120–Cl122": 2.34}, "other_bonds_since_the_reactants": "N95–Ti120 and N102–Ti120 parted"}, {"state": "saddle 1", "is": "a saddle", "energy_eV": 0.16, "lengths_Å": {"Ti120–N124": 2.05, "H126–N99": 1.18, "H100–Cl122": 4.57, "N124–H126": 1.43, "N99–H100": 1.03, "Ti120–Cl122": 2.36}, "angles_deg": {"H126–N124–Ti120": 95, "Cl122–Ti120–N124": 84, "N124–H126–N99": 159, "H100–N99–H126": 89, "N99–H100–Cl122": 79, "Ti120–Cl122–H100": 63}, "imaginary_wavenumber_per_cm": 625, "bonded_neighbours_Å": {"H100": "N99 1.03", "Ti120": "N101 1.89, N124 2.05, Cl121 2.33, Cl123 2.36, Cl122 2.36", "Cl122": "Ti120 2.36", "N124": "H127 1.01, N125 1.44, Ti120 2.05", "H126": "N99 1.18"}, "bader_charges_e": {"N99": -1.52, "H100": 0.42, "Ti120": 2.06, "Cl122": -0.65, "N124": -0.85, "H126": 0.48}, "work_function_eV": 4.47, "dipole_e_Å": 0.74, "other_bonds_since_the_reactants": "N95–Ti120 and N102–Ti120 parted"}, {"state": "intermediate 1", "is": "a minimum", "energy_eV": 0.09, "lengths_Å": {"Ti120–N124": 1.97, "H126–N99": 1.05, "H100–Cl122": 4.35, "N124–H126": 1.89, "N99–H100": 1.03, "Ti120–Cl122": 2.36}, "bonded_neighbours_Å": {"H100": "N99 1.03", "Ti120": "N101 1.94, N124 1.97, Cl121 2.35, Cl122 2.36, Cl123 2.37", "Cl122": "Ti120 2.36", "N124": "H127 1.01, N125 1.43, Ti120 1.97", "H126": "N99 1.05"}, "bader_charges_e": {"N99": -1.48, "H100": 0.44, "Ti120": 2.07, "Cl122": -0.65, "N124": -0.85, "H126": 0.43}, "work_function_eV": 4.54, "dipole_e_Å": 0.7, "other_bonds_since_the_reactants": "N95–Ti120 and N102–Ti120 parted"}, {"state": "intermediate 2", "is": "a minimum", "energy_eV": 0.22, "lengths_Å": {"Ti120–N124": 1.88, "H126–N99": 1.03, "H100–Cl122": 2.06, "N124–H126": 2.07, "N99–H100": 1.06, "Ti120–Cl122": 4.81}, "other_bonds_since_the_reactants": "N95–Ti120 and N102–Ti120 parted"}, {"state": "saddle 2", "is": "a saddle", "energy_eV": 0.61, "lengths_Å": {"Ti120–N124": 1.89, "H126–N99": 1.03, "H100–Cl122": 1.41, "N124–H126": 2.16, "N99–H100": 1.6, "Ti120–Cl122": 4.7}, "angles_deg": {"H126–N124–Ti120": 87, "Cl122–Ti120–N124": 31, "N124–H126–N99": 171, "H100–N99–H126": 75, "N99–H100–Cl122": 168, "Ti120–Cl122–H100": 58}, "imaginary_wavenumber_per_cm": 221, "bonded_neighbours_Å": {"N99": "H126 1.03, Ti83 2.04, Ti75 2.06, Ti80 2.15", "H100": "Cl122 1.41", "Ti120": "N101 1.84, N124 1.89, Cl123 2.28, Cl121 2.28", "Cl122": "H100 1.41", "N124": "H127 1.02, N125 1.41, Ti120 1.89", "H126": "N99 1.03"}, "bader_charges_e": {"N99": -1.51, "H100": 0.41, "Ti120": 2.04, "Cl122": -0.51, "N124": -0.86, "H126": 0.41}, "work_function_eV": 3.99, "dipole_e_Å": 0.98, "other_bonds_since_the_reactants": "N95–Ti120 and N102–Ti120 parted"}, {"state": "the path's end", "is": "a minimum", "energy_eV": 0.59, "lengths_Å": {"Ti120–N124": 1.9, "H126–N99": 1.02, "H100–Cl122": 1.31, "N124–H126": 2.14, "N99–H100": 2.08, "Ti120–Cl122": 4.84}, "bonded_neighbours_Å": {"N99": "H126 1.02, Ti83 2.01, Ti75 2.04, Ti80 2.08", "H100": "Cl122 1.31", "Ti120": "N101 1.83, N124 1.90, Cl123 2.28, Cl121 2.29", "Cl122": "H100 1.31", "N124": "H127 1.02, N125 1.42, Ti120 1.90", "H126": "N99 1.02"}, "bader_charges_e": {"N99": -1.5, "H100": 0.36, "Ti120": 2.03, "Cl122": -0.39, "N124": -0.86, "H126": 0.4}, "work_function_eV": 3.76, "dipole_e_Å": 1.11, "other_bonds_since_the_reactants": "N95–Ti120 and N102–Ti120 parted"}, {"state": "the surface after the step", "is": "a minimum", "lengths_Å": {"Ti120–N124": 1.92, "H126–N99": 1.02, "N124–H126": 2.24}, "stiff_vibrations_per_cm": [1360, 1642, 3410, 3415, 3423, 3481, 3482, 3499], "bonded_neighbours_Å": {"N99": "H126 1.02, Ti83 2.00, Ti75 2.03, Ti80 2.04", "Ti120": "N101 1.83, N124 1.92, Cl123 2.28, Cl121 2.30", "N124": "H127 1.02, N125 1.42, Ti120 1.92", "H126": "N99 1.02"}, "bader_charges_e": {"N99": -1.47, "Ti120": 2.03, "N124": -0.85, "H126": 0.4}, "work_function_eV": 3.45, "dipole_e_Å": 1.26, "other_bonds_since_the_reactants": "N95–Ti120 and N102–Ti120 parted"}, {"state": "the leaving gas", "is": "a molecule of HCl", "lengths_Å": {"H100–Cl122": 1.28}, "stiff_vibrations_per_cm": [2971], "bonded_neighbours_Å": {"H100": "Cl122 1.28", "Cl122": "H100 1.28"}, "bader_charges_e": {"H100": 0.29, "Cl122": -0.29}, "homo_lumo_gap_eV": {"r²SCAN+rVV10": 7.77}}]}, "structures": {"about": "Positions in Å of the reacting groups and the atoms that hold them, with the vacuum along +z. The slab is periodic in its plane, so two bonded atoms may be printed a cell apart. The minima and saddles are r²SCAN+rVV10's."}, "run_times": ["search for the lowest product with the learned potential PET-MAD and D3(BJ), 2 runs (125 to 129 atoms): 377 to 507 s each on 16 vCPUs (AMD EPYC).", "first guesses at the step's saddles with the learned potential PET-MAD and D3(BJ), 2 runs (125 to 129 atoms): 300 to 1,234 s each on 16 vCPUs (AMD EPYC, Intel Xeon).", "relaxations with a learned potential, and not DFT, 3 runs (123 to 129 atoms): 34 to 62 s each on one shared H100.", "checks of the proposed structures with the learned potential PET-MAD and D3(BJ), 3 runs (125 to 129 atoms): 24 to 777 s each on 8 vCPUs (AMD EPYC, Intel Xeon).", "r²SCAN+rVV10 relaxation in our DFT code, with the learned potential PET-MAD choosing the steps, 15 runs (120 to 129 atoms): 93 to 737 s each on 16 vCPUs (AMD EPYC, Intel Xeon).", "r²SCAN+rVV10 single point in our DFT code, with a search for lower electronic states, 21 runs (120 to 129 atoms): 451 to 2,139 s each on 16 vCPUs (AMD EPYC, Intel Xeon, Intel Xeon 6975P-C).", "r²SCAN+rVV10 relaxation of a molecule in our DFT code, with the learned potential PET-MAD choosing the steps, 3 runs (2 to 6 atoms): 18 to 19 s each on 8 vCPUs (AMD EPYC).", "r²SCAN+rVV10 single point of a molecule in our DFT code, with a search for lower electronic states, 3 runs (2 to 6 atoms): 15 to 27 s each on 8 vCPUs (AMD EPYC).", "search for the step's paths with the learned potential PET-MAD and D3(BJ) (129 atoms): 13,901 s on 16 vCPUs (Intel Xeon).", "searches for saddles and their ends with a learned potential, and not DFT, 3 runs (129 atoms): 45 to 880 s each on one shared H100.", "turning groups about their bonds, with no energies: 3 s on 4 vCPUs (AMD EPYC).", "r²SCAN+rVV10 search for saddles and their ends in our DFT code, with the learned potential PET-MAD choosing the steps (129 atoms): 6,138 s on 16 vCPUs (AMD EPYC).", "rev-vdW-DF2 single point in our DFT code, with a search for lower electronic states, 3 runs (123 to 129 atoms): 498 to 963 s each on 16 vCPUs (Intel Xeon).", "RPBE single point in our DFT code, with a search for lower electronic states, 3 runs (123 to 129 atoms): 432 to 1,220 s each on 16 vCPUs (AMD EPYC, AMD EPYC 9755, Intel Xeon).", "rev-vdW-DF2 single point of a molecule in our DFT code, with a search for lower electronic states, 2 runs (2 to 6 atoms): 17 to 22 s each on 8 vCPUs (AMD EPYC, AMD EPYC 9755).", "RPBE single point of a molecule in our DFT code, with a search for lower electronic states, 2 runs (2 to 6 atoms): 9 to 12 s each on 8 vCPUs (AMD EPYC, AMD EPYC 9755).", "rev-vdW-DF2 single points on 5 structures in our DFT code, with a search for lower electronic states (129 atoms): 2,988 s on 16 vCPUs (Intel Xeon).", "RPBE single points on 5 structures in our DFT code, with a search for lower electronic states (129 atoms): 4,471 s on 16 vCPUs (Intel Xeon).", "r²SCAN+rVV10 force constants by finite differences in our DFT code, 7 runs (123 to 129 atoms): 3,713 to 10,004 s each on 16 vCPUs (AMD EPYC, Intel Xeon).", "r²SCAN+rVV10 force constants by finite differences in our DFT code, 2 runs (2 to 6 atoms): 38 to 100 s each on 8 vCPUs (AMD EPYC, AMD EPYC 9755)."]}